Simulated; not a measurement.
{"material": "NbB₂ on GaN(10-10)", "family": "contacts to nitride semiconductors", "design": {"semiconductor": "GaN", "face": "(10-10)", "contact": "NbB2"}, "name": "NbB₂ on GaN(10-10)", "semiconductor": "GaN", "semiconductor_face": "(10-10)", "contact": "NbB2", "contact_structure": "AlB₂ type", "contact_space_group": "P6/mmm", "spin": "none, so any magnetic order is left out", "terminating_element": null, "segregated_element": null, "method": "Periodic cells of alternating semiconductor and contact, each with two interfaces and its own orientation of the contact, which takes the strain. The learned potential PET-MAD chose each cell's endings and arrangement. Our DFT code then relaxed all but the semiconductor's middle in r²SCAN (PAW, 480 eV). A barrier joins r²SCAN's Fermi level to the bulk's HSE06 band edges through the electrostatic potential in that middle, with spin–orbit coupling in the valence edge. It and the interface energy are means of the cell's two interfaces. The interface energy is against the bulk semiconductor and the strained contact, whose strain energy is the learned potential's, at the chemical potentials given, which are in the middle of any range that is left free, and against the pure element for any added atoms. That with no reservoir has each cell at the potentials that favour it least, of those that the two crystals allow. A relaxation has settled once its forces are under 0.12 eV/Å and the next step promises under 0.03 eV, or once they are under 0.35 eV/Å and two steps have gained under 0.03 eV.", "check_against_measurements": {"summary": "This method failed its comparison with measurements on such contacts. Against published electron barriers of 13 contacts on GaN and AlN, it was 1.16 eV off (root mean square), though studies of n-type and p-type layers differ by more than that among themselves. Within one study, the difference between two contacts was 1.00 eV off, which is worse than the 0.42 eV of predicting none. AlGaN₂, BN, most compounds and interface energies are unchecked. That comparison came before the search was made to favour stoichiometric faces, and a rerun of most of its cases was still worse than predicting none. The calculated gaps of GaN and AlN are 3.15 and 5.61 eV, against a measured 3.43 (Liu et al., MRS Proceedings) and 6.02 (Physical Review B 82, 075208, 2010). So these values are this method's, and aren't known to be a real contact's.", "properties": {}}, "notes": ["with one cell, the barrier is that of the arrangement found, and another search could give a different one", "every interface is clean and at 0 K; the search lets the outer 3 to 4 Å of each crystal mix, which for a reactive metal can take up most or all of the contact, as that may be only 11 Å thick", "the search is short and can miss the lowest arrangement, and the barriers have no image lowering or band bending", "the k-mesh is shifted to leave out the zone's centre, so states at a band's very edge aren't sampled; a negative barrier means that the Fermi level lies in the band, and its size is rough", "VASP supplied the band edges' small steps from the k-mesh to the true extrema, and the spin–orbit shift", "in choosing the cells, any more or less N than a stoichiometric face has was priced at whichever end of the semiconductor's range of chemical potentials favours it least"], "electron_barrier_eV": 0.72, "hole_barrier_eV": 2.43, "hse06_band_gap_eV": 3.15, "interface_energy_J_per_m2": 1.57, "interface_energy_with_no_reservoir_J_per_m2": 2.53, "values_are": "means over the cells", "cells_without_a_result": 0, "barrier_standard_error_eV": 0.3, "barrier_standard_error_is": "from the difference between a cell's two interfaces", "chemical_potentials_against_the_elements_eV": {"Ga": -0.65, "N": -0.65, "Nb": -1.13, "B": -0.57}, "cells": [{"contact_face": "(0001)", "contact_strains_percent": [2.8, -3.3], "area_angstrom2": 33.1, "formula": "B33Ga32N32Nb20", "electron_barrier_eV": 0.72, "hole_barrier_eV": 2.43, "interface_energy_J_per_m2": 1.57, "rough_electron_barriers_at_the_semiconductors_upper_and_lower_faces_from_the_field_in_its_middle_eV": [0.42, 1.02], "k_mesh": [6, 6, 1], "largest_force_eV_per_angstrom": 0.074, "relaxation_settled": true, "thickest_mixed_layer_angstrom": 0.0, "contact_atoms": 53, "contact_atoms_over_3.6_angstrom_from_the_semiconductors": 38, "structure_from_the_learned_potential": {"lattice_angstrom": [[3.188, 5.194, 0.0], [-3.188, 5.194, 0.0], [-1.595, 1.215, 38.303]], "species": ["B", "B", "B", "B", "B", "B", "B", "B", "Nb", "Nb", "Nb", "Nb", "B", "Ga", "Ga", "N", "N", "N", "N", "Ga", "Ga", "N", "Ga", "Ga", "N", "Ga", "N", "Ga", "N", "N", "N", "Ga", "Ga", "Ga", "N", "Ga", "N", "Ga", "N", "Ga", "N", "Ga", "N", "Ga", "N", "Ga", "N", "Ga", "N", "Ga", "N", "Ga", "N", "Ga", "N", "Ga", "N", "Ga", "N", "Ga", "N", "Ga", "N", "Ga", "N", "Ga", "Ga", "N", "N", "N", "N", "Ga", "Ga", "Ga", "Ga", "N", "N", "Nb", "Nb", "Nb", "Nb", "B", "B", "B", "B", "B", "B", "B", "B", "Nb", "Nb", "Nb", "Nb", "B", "B", "B", "B", "B", "B", "B", "B", "Nb", "Nb", "Nb", "Nb", "B", "B", "B", "B", "B", "B", "B", "B", "Nb", "Nb", "Nb", "Nb"], "cartesian_positions_angstrom": [[-1.599, 7.311, -15.7], [1.595, 7.311, -15.7], [-1.588, 3.879, -15.697], [1.584, 3.879, -15.697], [-0.002, 1.257, -15.695], [-0.003, 9.936, -15.689], [-0.003, 4.74, -15.674], [-0.002, 6.451, -15.668], [-0.001, 8.206, -14.186], [-0.001, 2.989, -14.165], [1.602, 5.594, -13.982], [-1.605, 5.592, -13.983], [-0.003, 0.96, -12.258], [-1.459, 7.923, -11.975], [1.453, 7.926, -11.974], [1.848, 5.873, -11.868], [-1.854, 5.872, -11.867], [1.596, 3.235, -10.111], [-1.598, 3.235, -10.111], [1.604, 5.18, -10.089], [-1.605, 5.18, -10.09], [-0.001, 5.826, -9.222], [-0.001, 2.579, -9.2], [-0.0, 7.781, -9.186], [-0.001, 0.63, -9.159], [-0.0, 5.189, -7.351], [-0.001, 3.234, -7.369], [-0.0, 10.379, -7.328], [-0.001, 8.42, -7.358], [-1.59, 5.83, -6.436], [1.589, 5.83, -6.436], [-1.597, 7.787, -6.433], [1.597, 7.787, -6.433], [1.593, 5.194, -4.591], [1.593, 3.237, -4.603], [-1.592, 5.193, -4.591], [-1.594, 3.237, -4.603], [0.0, 2.599, -3.682], [0.0, 0.642, -3.682], [0.0, 7.792, -3.682], [0.0, 5.836, -3.682], [0.0, 0.002, -1.841], [0.0, 8.433, -1.841], [0.0, 5.196, -1.841], [0.0, 3.239, -1.841], [1.594, 2.599, -0.92], [-1.594, 5.836, -0.92], [-1.594, 2.599, -0.92], [1.594, 5.836, -0.92], [-1.594, 5.196, 0.92], [-1.594, 3.239, 0.92], [1.594, 5.196, 0.92], [1.594, 3.239, 0.92], [0.0, 7.792, 1.841], [0.0, 5.836, 1.841], [0.0, 2.599, 1.841], [0.0, 0.642, 1.841], [0.0, 5.196, 3.682], [0.0, 3.239, 3.682], [0.0, 0.002, 3.682], [0.0, 8.433, 3.682], [-1.594, 2.605, 4.616], [1.594, 5.844, 4.578], [1.595, 2.605, 4.616], [-1.594, 5.844, 4.578], [-1.593, 5.189, 6.369], [1.595, 5.189, 6.369], [-1.593, 3.244, 6.516], [1.595, 3.244, 6.516], [0.001, 5.867, 7.236], [0.001, 0.673, 7.236], [0.002, 7.822, 7.472], [0.002, 2.628, 7.472], [-0.001, 10.405, 8.984], [-0.001, 5.212, 8.984], [0.002, 8.436, 9.402], [0.002, 3.242, 9.402], [1.592, 4.138, 10.862], [-1.596, 4.138, 10.862], [-0.002, 1.684, 10.968], [-0.002, 6.878, 10.968], [-1.597, 5.924, 12.463], [1.592, 5.924, 12.463], [-0.002, 10.269, 12.507], [-0.002, 5.075, 12.507], [-1.596, 7.674, 12.52], [1.593, 7.674, 12.52], [-0.002, 3.364, 12.531], [-0.002, 8.558, 12.531], [-0.001, 1.613, 14.159], [-1.596, 4.216, 14.173], [1.592, 4.216, 14.174], [-0.001, 6.807, 14.159], [-1.597, 5.943, 15.864], [-0.003, 3.344, 15.866], [-0.002, 8.538, 15.866], [1.592, 5.943, 15.864], [-1.597, 7.676, 15.864], [-0.002, 5.081, 15.867], [-0.002, 10.275, 15.867], [1.592, 7.676, 15.864], [-0.002, 1.617, 17.557], [-1.597, 4.214, 17.546], [1.592, 4.215, 17.545], [-0.002, 6.811, 17.557], [-1.597, 5.941, 19.236], [-0.003, 3.348, 19.236], [-0.003, 8.542, 19.236], [1.591, 5.942, 19.237], [-1.597, 7.679, 19.236], [-0.003, 5.079, 19.236], [-0.003, 10.273, 19.236], [1.591, 7.679, 19.238], [-0.0, 1.617, 20.901], [-1.596, 4.215, 20.924], [1.592, 4.215, 20.92], [-0.005, 6.811, 20.901]]}, "structure_relaxed_in_r2scan": {"lattice_angstrom": [[3.188, 5.194, 0.0], [-3.188, 5.194, 0.0], [-1.595, 1.266, 38.181]], "species": ["B", "B", "B", "B", "B", "B", "B", "B", "Nb", "Nb", "Nb", "Nb", "B", "Ga", "Ga", "N", "N", "N", "N", "Ga", "Ga", "N", "Ga", "Ga", "N", "Ga", "N", "Ga", "N", "N", "N", "Ga", "Ga", "Ga", "N", "Ga", "N", "Ga", "N", "Ga", "N", "Ga", "N", "Ga", "N", "Ga", "N", "Ga", "N", "Ga", "N", "Ga", "N", "Ga", "N", "Ga", "N", "Ga", "N", "Ga", "N", "Ga", "N", "Ga", "N", "Ga", "Ga", "N", "N", "N", "N", "Ga", "Ga", "Ga", "Ga", "N", "N", "Nb", "Nb", "Nb", "Nb", "B", "B", "B", "B", "B", "B", "B", "B", "Nb", "Nb", "Nb", "Nb", "B", "B", "B", "B", "B", "B", "B", "B", "Nb", "Nb", "Nb", "Nb", "B", "B", "B", "B", "B", "B", "B", "B", "Nb", "Nb", "Nb", "Nb"], "cartesian_positions_angstrom": [[-1.603, 7.268, -15.652], [1.601, 7.268, -15.652], [-1.585, 3.823, -15.646], [1.582, 3.823, -15.646], [-0.001, 1.208, -15.65], [-0.001, 9.891, -15.651], [-0.001, 4.694, -15.641], [-0.001, 6.399, -15.644], [-0.001, 8.155, -14.198], [-0.001, 2.937, -14.141], [1.595, 5.557, -13.95], [-1.597, 5.557, -13.951], [-0.001, 1.061, -12.312], [-1.485, 7.968, -11.983], [1.483, 7.968, -11.983], [1.853, 5.887, -11.873], [-1.855, 5.887, -11.873], [1.599, 3.262, -10.104], [-1.6, 3.262, -10.104], [1.608, 5.206, -10.094], [-1.609, 5.206, -10.094], [-0.001, 5.85, -9.214], [-0.001, 2.604, -9.209], [-0.001, 7.803, -9.192], [-0.001, 0.657, -9.154], [-0.0, 5.202, -7.361], [-0.0, 3.249, -7.363], [-0.0, 10.394, -7.338], [-0.0, 8.437, -7.35], [-1.59, 5.841, -6.433], [1.589, 5.841, -6.433], [-1.597, 7.797, -6.439], [1.596, 7.797, -6.439], [1.592, 5.196, -4.598], [1.593, 3.241, -4.597], [-1.592, 5.196, -4.598], [-1.594, 3.241, -4.597], [0.0, 2.599, -3.682], [0.0, 0.642, -3.682], [0.0, 7.792, -3.682], [0.0, 5.836, -3.682], [0.0, 0.002, -1.841], [0.0, 8.433, -1.841], [0.0, 5.196, -1.841], [0.0, 3.239, -1.841], [1.594, 2.599, -0.92], [-1.594, 5.836, -0.92], [-1.594, 2.599, -0.92], [1.594, 5.836, -0.92], [-1.594, 5.196, 0.92], [-1.594, 3.239, 0.92], [1.594, 5.196, 0.92], [1.594, 3.239, 0.92], [0.0, 7.792, 1.841], [0.0, 5.836, 1.841], [0.0, 2.599, 1.841], [0.0, 0.642, 1.841], [0.0, 5.196, 3.682], [0.0, 3.239, 3.682], [0.0, 0.002, 3.682], [0.0, 8.433, 3.682], [-1.594, 2.604, 4.625], [1.594, 5.844, 4.57], [1.594, 2.604, 4.625], [-1.594, 5.844, 4.57], [-1.594, 5.195, 6.376], [1.594, 5.195, 6.376], [-1.594, 3.247, 6.503], [1.594, 3.246, 6.504], [-0.0, 5.864, 7.237], [-0.0, 0.671, 7.237], [-0.0, 7.816, 7.474], [-0.0, 2.622, 7.474], [-0.0, 10.401, 9.005], [-0.002, 5.207, 9.005], [-0.002, 8.397, 9.396], [-0.0, 3.203, 9.396], [1.593, 4.119, 10.87], [-1.595, 4.12, 10.87], [-0.002, 1.683, 10.988], [-0.001, 6.876, 10.988], [-1.596, 5.928, 12.475], [1.593, 5.927, 12.473], [-0.002, 10.268, 12.532], [-0.001, 5.074, 12.532], [-1.596, 7.668, 12.524], [1.593, 7.668, 12.525], [-0.001, 3.366, 12.539], [-0.001, 8.56, 12.539], [-0.001, 1.623, 14.187], [-1.596, 4.218, 14.191], [1.593, 4.218, 14.189], [-0.001, 6.817, 14.187], [-1.596, 5.947, 15.843], [-0.002, 3.349, 15.855], [-0.001, 8.543, 15.855], [1.593, 5.946, 15.844], [-1.596, 7.68, 15.836], [-0.002, 5.079, 15.848], [-0.002, 10.272, 15.848], [1.593, 7.68, 15.839], [-0.001, 1.616, 17.516], [-1.596, 4.214, 17.507], [1.592, 4.217, 17.508], [-0.003, 6.81, 17.516], [-1.596, 5.946, 19.179], [-0.001, 3.348, 19.187], [-0.003, 8.542, 19.187], [1.593, 5.946, 19.178], [-1.596, 7.675, 19.177], [-0.002, 5.078, 19.187], [-0.002, 10.272, 19.187], [1.593, 7.675, 19.18], [-0.002, 1.614, 20.832], [-1.596, 4.216, 20.829], [1.593, 4.209, 20.821], [-0.001, 6.808, 20.832]]}}], "notes_on_the_results": {"notes": ["the search could add or remove atoms at the chemical potentials given, as if from a reservoir, and the interface energy includes what that gained; had the two crystals been their only source, with pure elements left over, the same cells would give 2.53 J/m², or less if those elements reacted in turn"]}, "run_times": ["structure search with the learned potential PET-MAD, 2 runs (109 to 117 atoms): 318 to 502 s each on 16 vCPUs (AMD EPYC, Intel Xeon).", "r²SCAN relaxation in our DFT code (117 atoms): 194 s on 16 vCPUs (AMD EPYC).", "r²SCAN single point in our DFT code (117 atoms): 638 s on 16 vCPUs (AMD EPYC)."]}